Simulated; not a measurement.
{"formula": "Ag2ZnSiTe4", "space_group": "I-4", "property": "point defect", "of": {"defect": "Yb on Ag's site", "site": ["Ag", "2c", 0, 0.5, 0.25]}, "method": {"name": "r²SCAN+rVV10 supercell at one k-point, searched from several starting structures in PBEsol, corrected for its size, and set against HSE06's band edges", "program": "VASP 6.6.1, with our DFT code for the band edges and the permittivity, and pydefect 0.10.1 for the correction", "known_error": "Levels of a 4f shell weren't checked against measurement, but in r²SCAN Eu's lay 1.1 and 2.9 eV nearer the valence band, in two crystals, than an empirical model of spectra puts them; formation energies were 0.5 eV off for Schottky and Frenkel pairs, nearly all in halides, and a like calculation of neutral oxygen vacancies was 0.8 eV off."}, "notes": ["Charges from +2 to −1 were calculated, in a supercell of 48 atoms whose images lie 11.6 Å apart. There, at one mean-value k-point, away from Γ, VASP relaxed 13 defect structures with PBEsol, and then, with r²SCAN+rVV10, the best at each charge that the defect held. A relaxation stops, often at its first step in the second functional, once it is predicted to gain under 4 meV more in the first or 8 meV in the second, and that gain is counted. One that runs out of steps may have up to 50 meV left. The size correction (after Kumagai and Oba) uses a static permittivity of 11.1 to 11.2 by axis. Of two sites it is on the one that is lowest at a charge of +1, by 0.19 eV in PBEsol. Its other charges were started only there, and on another site its levels may differ.", "Only the nearest neighbours are listed, so longer bonds may be left out.", "The remaining notes are on the crystal's structure and ground state.", "r²SCAN+rVV10 puts Cu's and Ag's filled d levels too high, so such a compound's gap is typically 0.6 to 1.1 eV too narrow, and can close.", "With spin–orbit coupling a gap in r²SCAN+rVV10 is usually too narrow, so it needn't be nearer the real one than the gap without."], "caution": "Some of these results are doubtful; see the notes after them.", "structure": {"cell": {"a": 6.303, "c": 11.82}, "sites": [["Ag", "2a", 0, 0, 0], ["Ag", "2c", 0, 0.5, 0.25], ["Zn", "2b", 0, 0, 0.5], ["Si", "2d", 0, 0.5, 0.75], ["Te", "8g", 0.2242, 0.2593, 0.627]], "relaxed_in": "r²SCAN+rVV10", "starting_structure": "a calculated one, made by putting other elements into a structure from the Materials Project or the Crystallography Open Database and relaxing it with the learned potential PET-OMat"}, "values": {"stable_charges": null, "transition_levels": null, "formation_energy_with_fermi_level_at_valence_band_top_eV": null, "formation_energy_with_fermi_level_in_mid_gap_eV": null}, "ground_state": {"method": "r²SCAN+rVV10", "program": "our DFT code", "energy_above_hull_meV_per_atom": 0, "magnetic_order": "none"}, "notes_on_the_results": {"notes": ["The band edges are HSE06's, by our DFT code, 1.6 eV apart. Aligned by the mean electrostatic potential, HSE06's valence-band top lies 0.28 eV below r²SCAN+rVV10's, and its conduction-band bottom 0.19 eV above r²SCAN+rVV10's, whose gap is 1.08 eV with the supercell's settings. These values leave out spin–orbit coupling, which narrows the ground state's gap by 0.18 eV. Unless it is said below, a deep level stays put while those edges move, so its depth changes by that edge's shift.", "The defect's levels aren't settled, since at a charge of +1 and −1 a run didn't finish or didn't settle.", "The study goes on without counting those runs of the defect, so none of the numbers below is settled. As the Fermi level rises through the gap, the defect's charge goes from +1 to −1. (+1/−1) lies 1.40 eV above the valence-band top and 0.16 eV below the conduction-band bottom. It takes more than one electron at once (negative U), and there the charge 0 lies 0.15 eV higher by a hydrogen-like estimate.", "At a charge of +1, it has 4 Te at 3.01 Å, where Ag had 4 Te at 2.79 Å. At a charge of −1, it has 6 Te at 2.95 to 3.54 Å and 1 Ag at 3.57 Å, where Ag had 4 Te at 2.79 Å, and lies 1.2 Å off the site, and 2 Te atoms have moved 0.6 to 0.8 Å off their sites.", "Formation energy, not settled: 1.84 eV with the Fermi level in mid-gap (1.07 eV at the valence-band top and 2.30 eV at the conduction-band bottom), under the conditions of growth that favour the defect most, with chemical potentials, counted from the elements at 0 K, of −3.85 eV for Yb and −0.12 eV for Ag, in equilibrium with solid Si₂Te₃ from our own calculations, solid ZnTe from the Materials Project, solid Ag₈SiTe₆ from Alexandria and solid Yb₅Te₆ from our own calculations.", "At a charge of +2, +1 and −1 at least one starting structure didn't settle, or rearranged the whole cell, and is left out. Where Yb has a partly filled d or f shell, its levels are less sure, since r²SCAN misplaces such a shell. Spin–orbit coupling is left out, though it is strong in the f shell of Yb."]}, "run_times": {"this_property": ["Our DFT code, r²SCAN single point, 2 runs (8 atoms): 7 s (36 k-points) and 16 s (200 k-points) on 4 vCPUs (Intel Xeon).", "Our DFT code, r²SCAN single point with band energies, 3 runs (8 atoms): from 10 s (75 k-points, bands at 4 k-points) to 23 s (36 k-points, bands at 62 k-points) on 4 vCPUs (Intel Xeon), summing to 44 s.", "Our DFT code, HSE06 single point with band energies (8 atoms, 75 k-points, bands at 4 k-points): 75 s on 16 vCPUs (Intel Xeon).", "Our DFT code, r²SCAN DFPT Γ-point phonons, permittivity and Born charges with their ground state (8 atoms, 5×5×5 k-mesh, 6×6×6 k-mesh for the field's response in a reduced basis): 12 min on 16 vCPUs (Intel Xeon).", "pydefect, finite-size charge corrections, 7 runs: 2 s each on 4 vCPUs, summing to 14 s.", "Its runs, timed or not, include those on the perfect crystal, and any on an element, but not those behind its hull of competing phases."]}}